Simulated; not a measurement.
{"material": "monolayer arsenene on TiSe₂", "family": "contacts to monolayer semiconductors", "design": {"channel": "arsenene", "contact": "TiSe2", "face": null}, "system": "monolayer arsenene on TiSe₂", "channel": "arsenene", "contact": "TiSe₂", "contact_structure": "1T", "contact_face": "(0001)", "method": "One unstrained sheet on a slab of the contact, relaxed in r²SCAN+rVV10 by our DFT code, with 0.1 eV of Gaussian smearing, from a structure that the learned potential PET-MAD had chosen and relaxed. The free sheet's HSE06 band edges, with spin–orbit shifts from r²SCAN in VASP, are placed by the electrostatic potential at the sheet's innermost atoms. The values are the cells' weighted mean.", "check_against_measurements": {"summary": "Against published spectra of 18 monolayers on clean conductors (such as those of Bruix et al.), hole barriers were 0.20 eV off (root mean square, and 0.64 at worst), and the change from one channel to another 0.13 eV off, while three monolayer transistors' electron barriers (Xing et al. and Liu et al.) were 0.16 to 0.63 eV under the calculated ones. The change from one contact to another is much less sure: in those spectra it was 0.23 eV off, no better than predicting no change (0.20), and in devices, mostly of thicker flakes that were calculated as one sheet, it was 0.34 eV off against 0.42, a gain that rests on one laboratory's series, with only 5 of 14 large calculated changes measured at half their size or more. One more measured contact gave no result, as its relaxation didn't settle. A later comparison, with one spectrum each of MoSSe, WSSe, PtTe₂, phosphorene, arsenene and PbI₂ (such as that of Sakano et al.), was worse: their hole barriers were 0.38 eV off (0.73 for phosphorene), and a change of channel 0.41 eV, against 0.73 for predicting none. Beyond those, only the dichalcogenides of Mo and W, PtSe₂, InSe and GaSe were compared. The other properties, the metallic compounds and most of the other contacts weren't.", "properties": {"electron barrier": {"bar": "missed, with an error of 0.23 eV in a change of contact in spectra, against 0.20 for predicting no change, though it met the bar in devices and, over all the spectra, for a change of channel", "least_change_taken_as_resolved": "0.45 eV"}, "hole barrier": {"bar": "missed, with an error of 0.23 eV in a change of contact in spectra, against 0.20 for predicting no change, though it met the bar in devices and, over all the spectra, for a change of channel", "least_change_taken_as_resolved": "0.45 eV"}}, "failed": {"a barrier's change between two contacts, against spectra": "an error in a change of 0.23 eV, against a bar of 0.40 and 0.20 for predicting no change, though it beat that against devices"}}, "limits": "This is an ideal, clean and static contact to an undoped sheet, unlike a metal that is evaporated straight onto one. The free sheet's edges are moved rigidly, which leaves out the contact's screening of the gap and the mixing of their states. Barriers read from transistors can be far lower. Only pure Fe, Co and Ni have spin, and no charge density wave is looked for, though a contact's free top layer can relax into one. The sheet can shift one thin slab's work function by up to about 0.3 eV.", "definitions": "The electron barrier is the sheet's conduction edge less the Fermi level, and the hole barrier the Fermi level less its valence edge. The spacing is between the two facing planes of atoms. The work of separation parts the two without letting either relax.", "free_sheet": {"structure": "buckled honeycomb", "lattice_A": [3.559, 3.559], "ionisation_energy_eV": 5.683, "electron_affinity_eV": 3.578}, "values": {"electron_barrier_eV": 1.672, "hole_barrier_eV": 0.432, "work_function_of_slab_underside_eV": 5.537, "vacuum_level_change_on_adding_sheet_eV": -0.272, "rigid_work_of_separation_J_per_m2": 0.307, "spacing_between_outer_planes_A": 3.14}, "cells": [{"contact_thickness": "2 layers", "contact_strains": [0.0042, 0.0042], "area_A2": 10.97, "weight": 0.893, "values": {"electron_barrier_eV": 1.685, "hole_barrier_eV": 0.42, "work_function_of_slab_underside_eV": 5.553, "vacuum_level_change_on_adding_sheet_eV": -0.276, "rigid_work_of_separation_J_per_m2": 0.313, "spacing_between_outer_planes_A": 3.105}, "largest_force_eV_per_A": 0.002, "structure_from_learned_potential": {"cell_A": [[3.559, 0.0, 0.0], [-1.78, 3.083, 0.0], [0.0, 0.0, 27.79]], "symbols": ["As", "As", "Se", "Ti", "Se", "Se", "Ti", "Se"], "positions_A": [[0.05, 2.048, 19.411], [1.829, 3.076, 20.79], [0.047, -0.032, 16.164], [1.836, 0.972, 14.639], [0.048, 2.021, 13.126], [0.0, 0.0, 10.037], [1.78, 1.028, 8.517], [0.0, 2.055, 7.0]]}, "structure_after_dft": {"cell_A": [[3.559, 0.0, 0.0], [-1.78, 3.083, 0.0], [0.0, 0.0, 27.79]], "symbols": ["As", "As", "Se", "Ti", "Se", "Se", "Ti", "Se"], "positions_A": [[0.038, 2.038, 19.294], [1.818, 3.066, 20.666], [0.026, -0.012, 16.189], [1.806, 1.015, 14.669], [0.026, 2.043, 13.149], [0.0, 0.0, 10.09], [1.78, 1.028, 8.576], [0.0, 2.055, 7.052]]}}, {"contact_thickness": "2 layers", "contact_strains": [-0.0352, -0.0352], "area_A2": 131.66, "weight": 0.107, "values": {"electron_barrier_eV": 1.566, "hole_barrier_eV": 0.539, "work_function_of_slab_underside_eV": 5.4, "vacuum_level_change_on_adding_sheet_eV": -0.244, "rigid_work_of_separation_J_per_m2": 0.254, "spacing_between_outer_planes_A": 3.438}, "largest_force_eV_per_A": 0.011, "structure_from_learned_potential": {"cell_A": [[0.0, 12.33, 0.0], [-10.678, -6.165, 0.0], [0.0, 0.0, 28.421]], "symbols": ["As", "As", "As", "As", "As", "As", "As", "As", "As", "As", "As", "As", "As", "As", "As", "As", "As", "As", "As", "As", "As", "As", "As", "As", "Se", "Se", "Se", "Se", "Se", "Se", "Se", "Se", "Se", "Se", "Se", "Se", "Se", "Ti", "Ti", "Ti", "Ti", "Ti", "Ti", "Ti", "Ti", "Ti", "Ti", "Ti", "Ti", "Ti", "Se", "Se", "Se", "Se", "Se", "Se", "Se", "Se", "Se", "Se", "Se", "Se", "Se", "Se", "Se", "Se", "Se", "Se", "Se", "Se", "Se", "Se", "Se", "Se", "Se", "Se", "Ti", "Ti", "Ti", "Ti", "Ti", "Ti", "Ti", "Ti", "Ti", "Ti", "Ti", "Ti", "Ti", "Se", "Se", "Se", "Se", "Se", "Se", "Se", "Se", "Se", "Se", "Se", "Se", "Se"], "positions_A": [[-18.59, 1.292, 19.967], [-16.859, 2.306, 21.421], [-15.053, 1.315, 20.038], [-13.263, 2.329, 21.409], [-16.844, 4.358, 20.038], [-15.077, 5.432, 21.407], [-18.635, 7.459, 19.931], [-16.862, 8.493, 21.317], [-13.309, 4.388, 20.026], [-11.485, 5.432, 21.328], [-15.092, 7.441, 19.954], [-13.285, 8.496, 21.285], [-16.838, 10.544, 19.934], [-15.059, 11.541, 21.34], [-9.724, 4.39, 19.927], [-7.944, 5.393, 21.321], [-11.509, 7.458, 19.906], [-9.737, 8.49, 21.294], [-13.29, 10.557, 19.912], [-11.506, 11.571, 21.293], [-9.719, 10.547, 19.916], [-7.982, 11.584, 21.34], [-11.518, 13.662, 19.957], [-9.721, 14.669, 21.316], [-0.003, -0.005, 16.457], [-0.826, 3.32, 16.456], [-3.28, 0.938, 16.447], [-5.743, -1.42, 16.433], [-8.216, -3.78, 16.446], [-1.66, 6.634, 16.448], [-4.117, 4.267, 16.456], [-6.566, 1.897, 16.461], [-9.035, -0.47, 16.456], [-2.471, 9.946, 16.435], [-4.943, 7.594, 16.433], [-7.402, 5.224, 16.462], [-9.865, 2.837, 16.463], [-1.369, 1.412, 14.88], [-2.2, 4.73, 14.88], [-4.656, 2.362, 14.881], [-7.121, -0.003, 14.876], [-9.59, -2.374, 14.879], [-3.021, 8.048, 14.86], [-5.488, 5.682, 14.876], [-7.946, 3.312, 14.896], [-10.411, 0.936, 14.883], [-3.832, -0.958, 14.859], [-6.306, -3.322, 14.858], [-8.769, 6.634, 14.882], [-0.55, 10.418, 14.879], [-1.908, -0.477, 13.303], [-2.74, 2.84, 13.31], [-5.204, 0.478, 13.303], [-7.676, -1.889, 13.302], [-10.132, -4.267, 13.31], [-3.568, 6.153, 13.302], [-6.031, 3.787, 13.315], [-8.493, 1.427, 13.316], [-0.282, 5.216, 13.31], [-4.384, 9.482, 13.291], [-6.854, 7.109, 13.303], [-9.307, 4.738, 13.316], [-1.094, 8.53, 13.305], [0.0, 0.0, 10.143], [-0.821, 3.32, 10.143], [-3.286, 0.948, 10.143], [-5.75, -1.423, 10.143], [-8.214, -3.794, 10.143], [-1.643, 6.639, 10.143], [-4.107, 4.268, 10.143], [-6.571, 1.897, 10.143], [-9.035, -0.474, 10.143], [-2.464, 9.959, 10.143], [-4.928, 7.588, 10.143], [-7.393, 5.217, 10.143], [-9.857, 2.845, 10.143], [-1.369, 1.423, 8.57], [-2.19, 4.742, 8.57], [-4.655, 2.371, 8.57], [-7.119, 0.0, 8.57], [-9.583, -2.371, 8.57], [-3.012, 8.062, 8.57], [-5.476, 5.691, 8.57], [-7.94, 3.32, 8.57], [-10.404, 0.948, 8.57], [-3.833, -0.948, 8.57], [-6.297, -3.32, 8.57], [-8.762, 6.639, 8.57], [-0.548, 10.433, 8.57], [-1.917, -0.474, 7.0], [-2.738, 2.845, 7.0], [-5.202, 0.474, 7.0], [-7.666, -1.897, 7.0], [-10.131, -4.268, 7.0], [-3.559, 6.165, 7.0], [-6.024, 3.794, 7.0], [-8.488, 1.423, 7.0], [-0.274, 5.217, 7.0], [-4.381, 9.485, 7.0], [-6.845, 7.114, 7.0], [-9.309, 4.742, 7.0], [-1.095, 8.536, 7.0]]}, "structure_after_dft": {"cell_A": [[0.0, 12.33, 0.0], [-10.678, -6.165, 0.0], [0.0, 0.0, 28.421]], "symbols": ["As", "As", "As", "As", "As", "As", "As", "As", "As", "As", "As", "As", "As", "As", "As", "As", "As", "As", "As", "As", "As", "As", "As", "As", "Se", "Se", "Se", "Se", "Se", "Se", "Se", "Se", "Se", "Se", "Se", "Se", "Se", "Ti", "Ti", "Ti", "Ti", "Ti", "Ti", "Ti", "Ti", "Ti", "Ti", "Ti", "Ti", "Ti", "Se", "Se", "Se", "Se", "Se", "Se", "Se", "Se", "Se", "Se", "Se", "Se", "Se", "Se", "Se", "Se", "Se", "Se", "Se", "Se", "Se", "Se", "Se", "Se", "Se", "Se", "Ti", "Ti", "Ti", "Ti", "Ti", "Ti", "Ti", "Ti", "Ti", "Ti", "Ti", "Ti", "Ti", "Se", "Se", "Se", "Se", "Se", "Se", "Se", "Se", "Se", "Se", "Se", "Se", "Se"], "positions_A": [[-18.599, 1.288, 19.879], [-16.859, 2.308, 21.311], [-15.057, 1.311, 19.942], [-13.266, 2.327, 21.307], [-16.845, 4.365, 19.943], [-15.078, 5.429, 21.306], [-18.637, 7.46, 19.854], [-16.863, 8.491, 21.235], [-13.305, 4.386, 19.937], [-11.489, 5.433, 21.243], [-15.091, 7.445, 19.873], [-13.286, 8.499, 21.199], [-16.841, 10.54, 19.854], [-15.057, 11.544, 21.246], [-9.727, 4.39, 19.853], [-7.942, 5.394, 21.237], [-11.514, 7.457, 19.826], [-9.738, 8.488, 21.203], [-13.29, 10.556, 19.827], [-11.504, 11.569, 21.202], [-9.72, 10.544, 19.83], [-7.982, 11.58, 21.248], [-11.515, 13.658, 19.874], [-9.722, 14.67, 21.235], [-0.0, -0.005, 16.442], [-0.824, 3.319, 16.442], [-3.275, 0.941, 16.432], [-5.742, -1.419, 16.418], [-8.217, -3.78, 16.431], [-1.657, 6.63, 16.433], [-4.114, 4.267, 16.44], [-6.563, 1.897, 16.451], [-9.034, -0.471, 16.441], [-2.467, 9.946, 16.42], [-4.94, 7.592, 16.418], [-7.401, 5.224, 16.451], [-9.863, 2.836, 16.453], [-1.362, 1.418, 14.86], [-2.197, 4.736, 14.86], [-4.65, 2.366, 14.867], [-7.116, 0.005, 14.864], [-9.585, -2.365, 14.86], [-3.018, 8.054, 14.85], [-5.484, 5.688, 14.864], [-7.94, 3.318, 14.884], [-10.409, 0.945, 14.868], [-3.825, -0.953, 14.85], [-6.3, -3.314, 14.85], [-8.762, 6.643, 14.868], [-0.544, 10.426, 14.866], [-1.908, -0.478, 13.286], [-2.74, 2.841, 13.291], [-5.202, 0.478, 13.288], [-7.672, -1.887, 13.285], [-10.13, -4.267, 13.291], [-3.569, 6.156, 13.286], [-6.032, 3.789, 13.3], [-8.49, 1.428, 13.301], [-0.279, 5.218, 13.291], [-4.383, 9.483, 13.276], [-6.853, 7.111, 13.288], [-9.306, 4.738, 13.301], [-1.093, 8.531, 13.289], [0.0, 0.0, 10.212], [-0.821, 3.32, 10.212], [-3.286, 0.948, 10.212], [-5.75, -1.423, 10.212], [-8.214, -3.794, 10.212], [-1.643, 6.639, 10.212], [-4.107, 4.268, 10.212], [-6.571, 1.897, 10.212], [-9.035, -0.474, 10.212], [-2.464, 9.959, 10.212], [-4.928, 7.588, 10.212], [-7.393, 5.217, 10.212], [-9.857, 2.845, 10.212], [-1.369, 1.423, 8.646], [-2.19, 4.742, 8.646], [-4.655, 2.371, 8.646], [-7.119, 0.0, 8.646], [-9.583, -2.371, 8.646], [-3.012, 8.062, 8.646], [-5.476, 5.691, 8.646], [-7.94, 3.32, 8.646], [-10.404, 0.948, 8.646], [-3.833, -0.948, 8.646], [-6.297, -3.32, 8.646], [-8.762, 6.639, 8.646], [-0.548, 10.433, 8.646], [-1.917, -0.474, 7.067], [-2.738, 2.845, 7.067], [-5.202, 0.474, 7.067], [-7.666, -1.897, 7.067], [-10.131, -4.268, 7.067], [-3.559, 6.165, 7.067], [-6.024, 3.794, 7.067], [-8.488, 1.423, 7.067], [-0.274, 5.217, 7.067], [-4.381, 9.485, 7.067], [-6.845, 7.114, 7.067], [-9.309, 4.742, 7.067], [-1.095, 8.536, 7.067]]}}], "run_times": ["starting structure from the learned potential PET-MAD, 2 runs (8 to 102 atoms): 18 to 52 s each on 16 vCPUs (AMD EPYC).", "r²SCAN+rVV10 relaxation in our DFT code (8 atoms): 86 s on 16 vCPUs (AMD EPYC).", "r²SCAN+rVV10 single point in our DFT code (8 atoms): 27 s on 16 vCPUs (Intel Xeon).", "r²SCAN+rVV10 single points on the whole and its two parts in our DFT code (8 atoms): 25 s on 16 vCPUs (AMD EPYC).", "r²SCAN+rVV10 relaxation in our DFT code (102 atoms): 609 s on 60 vCPUs (Intel Xeon).", "r²SCAN+rVV10 single point in our DFT code (102 atoms): 197 s on 60 vCPUs (Intel Xeon).", "r²SCAN+rVV10 single points on the whole and its two parts in our DFT code (102 atoms): 115 s on 60 vCPUs (AMD EPYC)."]}